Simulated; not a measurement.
{"what": "Modifying a surface, as before an etch: added S, on bare Ir(111)", "coverage": "4 S atoms in the cell, which is 5.2 per nm², or 1/3 for each (1×1) cell of the unreconstructed face", "series": "The coverage changes, through 1, 3, 4, 6, 9 and 12 in the cell.", "method": "Plane-wave PAW DFT in our DFT code, with a smooth cutoff centred on 570 eV, a shifted 4×4 mesh, a dipole correction, and Gaussian smearing of 0.2 eV, extrapolated to zero. Slabs and gases were relaxed in r²SCAN+rVV10. RPBE and rev-vdW-DF2 are single points on the r²SCAN+rVV10 structures and lattice, and of those only rev-vdW-DF2 has dispersion. The cell keeps the untreated lattice, so a modified layer can be strained. Energies have no zero-point, thermal or spin–orbit terms, and none is a barrier. Each slab's energy had a search for lower electronic states, spin-polarised ones included. Each gas is the lowest of a few shapes, in each functional's own lowest spin, which needn't be the measured ground state.", "starting_surface": "Ir₆₀, over 76.4 Å². The slab was cut from the bulk crystal, with 5 atomic layers. The lowest 2 are held at the bulk's places.", "search": "Basin hopping with short anneals, on the learned potentials PET-MAD-XS and PET-MAD-S (1.6), which have no spin, tried 8,161 structures, with the added atoms on the surface, in its bonds and beneath it. The lowest structures with other added elements were also tried here, first on a learned potential. The surface's own atoms could move, but none was added or lost. A structure didn't count if a molecule had come off, if two like added atoms had bonded, if one lay among the held atoms, or if it stood over 6 Å above the starting top. DFT calculated 16 of them and relaxed 4, with PET-MAD-S choosing the optimiser's steps. DFT ranked them without spin, apart from the few that had a search for lower states. The lowest in this cell needn't be the real surface's form, nor one that it can reach.", "known_errors": "This kind's check against measurements passed for structures, and missed for energies and levels. In r²SCAN+rVV10, 25 bond lengths of adatoms on metals, Si and Ge were off by a mean 1.3% (0.03 Å), and the commonest site was right in all 30 layers, though for I on Ni(100) the lowest structure was a rebuilt one, and not the measured overlayer. It overbound H, O, Cl and I on metals by a mean 12% of the bond to the free atom (0.41 eV in 14 cases, against a mark of 8%), and by 28% in the four with a halogen. On those 14, rev-vdW-DF2 erred by 12% and RPBE by 5%. They take the lowest calculated coverage, which can be below the measured one. In r²SCAN+rVV10, eight changes of a work function, ionisation energy or electron affinity were off by a mean 38% (0.51 eV, against a mark of 25%), and 11 of 12 measured signs were right. The largest error was 87% (2.6 eV), for O on diamond, where the search found a rebuilt layer that the real surface needn't have. Against nine measured enthalpies of reactions among main-group gases, the bare electronic energies were off by a mean 2% (0.16 eV) in r²SCAN+rVV10, 8% in RPBE, 5% in rev-vdW-DF2 and 2% in HSE06. Against four of tungsten's fluorides, which also lack spin–orbit coupling, r²SCAN+rVV10 overbound by a mean 7% (0.9 eV). Removal energies haven't been checked against measurements, and aren't etch rates. They can jump by several eV between coverages, with how well the hole heals. Of about 1,600 whose remaining atoms another calculation also reached, a fifth were over 10% lower with the rest in its lowest known form. RPBE's removal energies can be far below the others'. In one test each on Si, TiN and HfO₂, relaxing the slabs in RPBE at its own volume raised them by 1, 5 and 19% (up to 0.65 eV), which closed under a fifth of that difference. A second search, twice as hard and from another seed, ended over 0.05 eV a cell above or below the first in 3 of 78 plain overlayers, and in 33 of 76 rebuilt layers. Those 33 differed by a median 3% of the mean reaction energy (0.04 eV), and four by over 10%. On the same structures and one k-point, VASP differed from our DFT code by a mean 0.7% in both 173 reaction energies (0.01 eV) and 100 removal energies (0.03 eV).", "lowest_structure_in_r²SCAN+rVV10": "The added atoms lie on the surface, and break none of its back bonds.", "reaction_energies_eV (negative is downhill)": [{"reaction": "1/2 S₂(g) → S(surface)", "mean_from_the_starting_surface": {"r²SCAN+rVV10": -3.24, "RPBE": -2.44, "rev-vdW-DF2": -3.0}, "methods_on_its_sign": "they agree", "mean_from_3_to_4_in_the_cell": {"r²SCAN+rVV10": -3.15, "RPBE": -2.32, "rev-vdW-DF2": -2.91}}, {"reaction": "S(g) → S(surface)", "mean_from_the_starting_surface": {"r²SCAN+rVV10": -5.67, "RPBE": -4.78, "rev-vdW-DF2": -5.47}, "methods_on_its_sign": "they agree"}, {"reaction": "H₂S(g) → S(surface) + H₂(g)", "mean_from_the_starting_surface": {"r²SCAN+rVV10": -2.42, "RPBE": -1.68, "rev-vdW-DF2": -2.24}, "methods_on_its_sign": "they agree"}], "taking_off_an_atom": {"about": "The energy to take one atom of the surface into the gas, alone or with ligands from within 5 Å. PET-MAD-S ranked up to 12 unlike atoms that have enough within that reach, mostly with only their own and the nearest others, and DFT relaxed what the easiest of those left behind. That had no further search, so each value is an upper bound on its reaction's energy in this cell. A lone atom was taken from a modified site. Bonds and moves are net changes, since a like atom can drop into the hole. Only these products were tried.", "from_this_surface": [{"leaves_as": "Ir(g)", "its_unpaired_electrons_in_r²SCAN+rVV10": 3, "energy_eV": {"r²SCAN+rVV10": 9.48, "RPBE": 8.02, "rev-vdW-DF2": 9.4}, "methods_on_the_sign": "they agree", "bonds_cut": {"Ir–Ir": 9, "Ir–S": 1}, "atoms_tried": 1, "largest_move_of_the_rest_Å": 0.14}], "from_the_starting_surface": [{"leaves_as": "Ir(g)", "its_unpaired_electrons_in_r²SCAN+rVV10": 3, "energy_eV": {"r²SCAN+rVV10": 9.39, "RPBE": 8.04, "rev-vdW-DF2": 9.35}, "methods_on_the_sign": "they agree", "bonds_cut": {"Ir–Ir": 9}, "atoms_tried": 1, "largest_move_of_the_rest_Å": 0.05}]}, "the_modified_layer": {"about": "All in r²SCAN+rVV10, as means over each group. For the surface's own atoms, two numbers are the values before and after the modification. Bonds are judged by distance. A back bond joins two of the starting surface's atoms, other than H and terminal groups, and counts as broken once it's 25% longer or another atom has gone into it. ICOHP (more negative for a stronger covalent bond, and not a bond energy) and the bond order ICOBI come from our DFT code's own, still provisional projection, and compare only between bonds of the same elements. Bader's charges are left out where their basins are in doubt. Löwdin's depend on the projection, and show only trends.", "added_atoms": [{"atoms": "4 S, bonded to 3 Ir, in an fcc hollow", "height_over_those_Å": 1.7, "Bader_charge_e": -0.26, "Löwdin_charge_e": -0.12, "S–Ir": {"length_Å": 2.303, "ICOHP_eV": -3.37, "ICOBI": 0.55}}], "lowest_and_highest_added_atom_over_the_starting_top_Å": [1.73, 1.73], "mean_distance_to_the_nearest_like_added_atom_Å": {"S": 4.7}, "the_surface's_atoms": [{"atoms": "12 Ir, bonded to 1 S of the added atoms", "rise_Å": 0.03, "Bader_charge_e": [-0.07, 0.07], "change_of_Löwdin_charge_e": 0.09, "back_bonds_an_atom": {"before": 9.0, "kept": 9.0}, "kept_back_bonds": {"to": "Ir", "length_Å": [2.699, 2.708], "ICOHP_eV": [-1.53, -1.41], "ICOBI": [0.277, 0.247]}}], "broken_back_bonds_in_the_cell": 0}, "levels_eV": {"work_function_before_and_after": {"r²SCAN+rVV10": [5.65, 5.15], "RPBE": [5.36, 4.87], "rev-vdW-DF2": [5.77, 5.15]}, "its_change": {"r²SCAN+rVV10": -0.5, "RPBE": -0.49, "rev-vdW-DF2": -0.61}}, "other_structures": {"others_that_r²SCAN+rVV10_relaxed_to_within_0.01_to_0.2_eV_a_cell": 0, "some_with_other_sites_or_bonds (which needn't be the next lowest)": [{"r²SCAN+rVV10_energy_above_this_one_eV_a_cell": 0.38, "added_atoms": "4 S bonded to 3 Ir, in an hcp hollow. Broken bonds of the surface's own: 0."}, {"r²SCAN+rVV10_energy_above_this_one_eV_a_cell": 1.36, "added_atoms": "4 S bonded to 3 Ir. Broken bonds of the surface's own: 36. New ones: 36."}]}, "structure": {"about": "Relaxed in r²SCAN+rVV10, in Cartesian Å, and without its 36 deepest atoms.", "cell": [[9.391, 0.0, 0.0], [-4.695, 8.133, 0.0], [0.0, 0.0, 28.0]], "added": ["S 4.70 2.71 12.53", "S 0.00 2.71 12.53", "S -2.35 6.78 12.53", "S 2.35 6.78 12.53"], "others": ["Ir -3.13 5.43 10.83", "Ir -0.78 1.36 10.83", "Ir 1.57 5.43 10.83", "Ir 3.92 1.36 10.83", "Ir -0.79 6.78 10.83", "Ir 1.56 2.71 10.83", "Ir 6.25 2.71 10.83", "Ir 3.92 4.06 10.83", "Ir 3.91 6.78 10.83", "Ir -3.13 8.13 10.83", "Ir -0.78 4.06 10.83", "Ir 1.57 8.13 10.83", "Ir 3.13 0.00 8.63", "Ir 0.78 4.07 8.63", "Ir 7.83 0.00 8.63", "Ir 5.48 4.07 8.63", "Ir -1.57 2.71 8.63", "Ir 3.13 2.71 8.63", "Ir -3.91 6.78 8.63", "Ir 0.78 1.36 8.63", "Ir -1.56 5.42 8.63", "Ir 0.78 6.78 8.63", "Ir 5.48 1.36 8.63", "Ir 3.13 5.42 8.63"]}, "run_times": ["r²SCAN+rVV10 relaxation of the starting surface in our DFT code, with other functionals' single points (60 atoms): 1,848 s on 16 vCPUs (AMD EPYC).", "r²SCAN+rVV10 relaxations of a gas in our DFT code, with other functionals' single points, 5 runs (1 to 3 atoms): 29 to 1,211 s each on 8 vCPUs (AMD EPYC).", "relaxations with the treatment undone, on the learned potential PET-MAD-S (1.6): 75 s on 32 vCPUs (Intel Xeon).", "r²SCAN+rVV10 relaxations of the surfaces that products leave behind, in our DFT code, with other functionals' single points, 2 runs (59 to 63 atoms): 1,747 to 1,935 s each on 32 vCPUs (Intel Xeon).", "basin hopping on the learned potentials PET-MAD-XS and PET-MAD-S (1.6), 2 runs (64 atoms): 539 to 608 s each on 16 vCPUs (Intel Xeon).", "r²SCAN+rVV10 relaxations of a coverage's candidates in our DFT code, with other functionals' single points (64 atoms): 3,144 s on 32 vCPUs (AMD EPYC).", "relaxations with a learned potential, and not DFT (64 atoms): 1 s on one shared H100."]}